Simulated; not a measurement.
{"formula": "MoO3", "space_group": "Pc", "property": "large polarons", "method": {"name": "r²SCAN, by Fröhlich's model and Feynman's solution of it, from the band masses, the Born charges and the vibrations at Γ", "program": "dft", "known_error": "In our tests on six simple semiconductors and halides, the electrons' coupling lay within 20% of the value that follows from measurements in five (listed by Devreese, arXiv:cond-mat/0004497) and was half of it in CuCl (whose measured phonon we took from memory), and holes, edges of d or f bands and compounds of Pb, Bi or Po weren't tested."}, "notes": ["Masses are in electron masses, at the polar phonons' energy from each band edge, and α is the Fröhlich coupling. The model leaves out short-range forces, which can trap a carrier whatever its α.", "Here k is in the reciprocal vectors of the cell that is given.", "The remaining notes are on the crystal's structure and ground state.", "The gap in r²SCAN is typically 20 to 30% too narrow, by our tests."], "caution": "The crystal's structure or ground state is in some doubt; see the notes after the results.", "values": {"electron_frohlich_coupling": null, "electron_polaron_binding_meV": null, "electron_polaron_mass_m_e": null, "hole_frohlich_coupling": 3.65, "hole_polaron_binding_meV": 256, "hole_polaron_mass_m_e": 7.4, "mean_longitudinal_polar_phonon_meV": 67}, "structure": {"cell": {"a": 5.341, "b": 5.375, "c": 9.215, "beta": 124.83}, "sites": [["Mo", "2a", 0, 0.2418, 0], ["Mo", "2a", 0.4997, 0.2448, 0.4857], ["O", "2a", 0.2611, 0.4668, 0.4858], ["O", "2a", 0.3242, 0.0316, 0.9849], ["O", "2a", 0.3841, 0.2579, 0.264], ["O", "2a", 0.7641, 0.2426, 0.7688], ["O", "2a", 0.8202, 0.4669, 0.0487], ["O", "2a", 0.8862, 0.0355, 0.5488]], "relaxed_in": "r²SCAN", "starting_structure": "a calculated one from the Materials Project"}, "ground_state": {"method": "r²SCAN", "program": "dft", "energy_above_hull_meV_per_atom": 15, "magnetic_order": "none"}, "notes_on_the_results": {"notes": ["ε∞ is 5.26 and ε₀ is 20.3, and 1/ε∞ − 1/ε₀, as a mean over directions, is 0.139. The longitudinal polar modes that screen most lie between 10 and 120 meV. One mean stands for them only roughly.", "Electrons, at a point near k = (0, 0, 0.33): the conductivity mass is 1.3, and α uses ⟨√m⟩² = 0.97. Summed over the polar modes, α is 2.15, and with a mean phonon of 67 meV the length √(ħ/2mω) is 7.7 Å. The polaron is bound by 147 meV, and its mass is 2.0. The conductivity mass and the polaron's mass are unsure, since they depend on how the band is interpolated and averaged between the calculated directions. None of these numbers for the electrons counts as a value, since in r²SCAN another valley at a point near k = (0.31, 0, −0.64), or a flat stretch of the band, lies within 0.05 eV of their edge, and the model leaves that out.", "Holes, at Γ: the conductivity mass is 2.9, and α uses ⟨√m⟩² = 2.8. Summed over the polar modes, α is 3.65, and with a mean phonon of 67 meV the length √(ħ/2mω) is 4.5 Å. The polaron is bound by 256 meV, and its mass is 7.4. With the band's anisotropy, the coupling adds to the polaron's mass, to first order, as α = 4.10 would in a round band. By direction and band, the masses run from about 1.7 to 8.3 or more, so one mass stands for them only roughly. So heavy a carrier, with so short a length, may really be a small polaron, which this model doesn't describe.", "Each band within 0.12 eV of an edge is calculated out to 0.4 Å⁻¹ from it, and interpolated smoothly between the calculated directions. The conductivity mass is from the carriers' mean squared speed in those bands, by Boltzmann's weights. Their kT is set to two fifths of the phonons' energy, so that a parabolic band's current would be carried at that energy.", "For the coupling and the range of masses, a band is taken as a parabola in each direction, which understates α and the polaron's mass where it flattens further out. Where it doesn't reach the phonons' energy, the parabola is fitted where it comes nearest to that, and is rough. In the coupling, a split-off band counts by its Boltzmann factor at 300 K, or is left out if it's over 0.04 eV away and flat in some direction. A polaron's mass is the conductivity mass times the factor that Feynman's whole solution gives for the ellipsoid that best fits its band.", "The remaining notes are on the crystal's structure and ground state.", "The crystal's relaxation began in space group P1 with 16 atoms in the primitive cell, and ended within 0.03 Å of the higher symmetry of space group Pc.", "The crystal lies 15 meV per atom above another structure of this formula, one from the Materials Project in space group P2_1/c."]}, "run_times": {"this_property": ["r²SCAN DFPT Γ-point phonons, permittivity and Born charges with their ground state (16 atoms, 64 k-points, further k-points of its own for the field's response): 74 s on 16 vCPUs (AMD EPYC).", "r²SCAN DFPT Γ-point phonons with their ground state (16 atoms, 256 k-points): 3.5 min on 16 vCPUs (AMD EPYC).", "r²SCAN single point with band energies, 4 runs (16 atoms, 48 k-points): from 11 s (bands at 60 k-points) to 22 s (bands at 392 k-points) on 16 vCPUs (AMD EPYC), summing to 59 s.", "r²SCAN single point with band energies, 4 runs (16 atoms, 48 k-points): from 13 s (bands at 1 k-point) to 21 s (bands at 7 k-points) on 4 vCPUs (AMD EPYC), summing to 72 s.", "r²SCAN single point with band energies, 27 runs (16 atoms, 48 k-points): from 13 s (bands at 15 k-points) to 1.7 min (bands at 190 k-points) on 4 vCPUs (Intel Xeon), summing to 14 min.", "Together these used 2.6 vCPU-hours."]}}